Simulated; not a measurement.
{"material": "amorphous GeO₂ on InAs", "family": "amorphous insulators on silicon, germanium and other cubic channels", "design": {"channel": "InAs", "host": "Ge", "guest": null, "share": 0.4, "nitrogen": 0}, "what": "one periodic stack of amorphous GeO₂ and InAs(001), with two interfaces", "formula": "In48As40Ge57O126", "method": "A stack is periodic, with two abrupt interfaces on InAs(001), and has no native oxide, interlayer, hydrogen or fixed charge. Both of the channel's faces end in In. The insulator has just enough extra anions to take the electrons of the faces' cut bonds. The insulator was melted and quenched between the faces by the learned potential PET-MAD, with every mass set to 25 u, under restraints that keep the channel whole, its back bonds free of anions, the anions apart and the film unpolarised. Then r²SCAN relaxed it for up to about eight steps at one k-point, with the channel's inner planes held, and lined up the two sides by the potentials at their atoms. The insulator's edges are medians over 6 cells of the glass alone, which PET-MAD quenched and r²SCAN relaxed. They are from PBE0 with 1/ε∞ of exact exchange, in one snapshot of PET-MAD's zero-point and 300 K vibrations. The channel's edges are HSE06's at r²SCAN's lattice, with the valence edge raised as spin–orbit coupling raises r²SCAN's. The code is our DFT code, but for the channel's lattice and spin–orbit shift and the glass's ε∞, which are VASP's.", "check_against_measurements": {"summary": "This method failed its check, against internal photoemission from one group on 12 channels and photoemission from seven groups on silicon. Between channels, a change in the insulator's conduction edge over the channel's valence edge was 0.68 eV off (root mean square), where 0.5 was allowed and predicting no change gives 0.70. A change of insulator was 0.69 eV off for electrons, against 0.64, and 0.87 for holes, against 0.92. Without silica, both were about twice as far off as predicting no change. Against internal photoemission, the conduction edges of insulators other than silica lay 0.5 eV too low on silicon, on average, and 0.5 eV too high on germanium. Barriers for holes were 0.7 eV too high on average, and Al₂O₃'s and HfO₂'s on silicon 0.9 to 2.3 eV too high. Nine of the alloy channels weren't compared, SiGe among them. The channel's gap, which the barrier for electrons subtracts, is unchecked, as are the density, the permittivity and the bonds.", "properties": {}}, "caveats": ["The potential feels no long-range field, and it sets where the ions near the interface end up, and so the interface's dipole. Melting eight pairs again in r²SCAN moved their mean barriers by up to 0.7 eV, and the standard errors leave that out.", "A stack has a gap if r²SCAN gives it over 0.3 eV at its one k-point. The others are averaged in, and the mean is unsound if they are the majority.", "By our own rule, a cell is partly crystallised if its cations' strongest Bragg peak is over half a perfect crystal's. Glassy ones have 0.15 to 0.4 of it, and some lie between.", "The hybrid's gaps of these glasses can miss those of real films by about 2 eV either way. Silica's is 9.9 eV against a measured 8.9 (Afanas'ev and Stesmans, 2000)."], "this_stack": {"electron_barrier_ev": 1.856, "hole_barrier_ev": 4.553, "r2scan_gap_at_one_k_point_ev": 0.949}, "mean_of_all_stacks": {"electron_barrier_ev": 2.138, "hole_barrier_ev": 4.271, "percent_with_a_gap": 90.0}, "partly_crystallised": false, "strongest_bragg_peak_of_the_cations": 0.151, "mean_atom_of_the_channel_faces": {"bonds_to_insulator_anions": 2.562, "bonds_to_insulator_cations": 0.125, "bonds_along_the_face": 0.0, "share_with_under_four_bonds": 0.0}, "largest_force_left_ev_angstrom": 0.123, "quench_ps": 14.7, "structure_from_learned_potential": {"lattice_angstrom": [[12.219, 0.0, 0.0], [0.0, 12.219, 0.0], [0.0, 0.0, 34.888]], "sites_fractional": [["In", 0.0201, 0.0036, 0.4316], ["In", 0.2982, 0.2786, 0.4355], ["In", 0.9706, 0.4836, 0.4406], ["In", 0.2611, 0.7593, 0.4427], ["In", 0.5263, 0.0666, 0.4358], ["In", 0.7633, 0.2617, 0.4258], ["In", 0.5059, 0.5089, 0.44], ["In", 0.727, 0.745, 0.4281], ["As", 0.1274, 0.3821, 0.3986], ["As", 0.3718, 0.1284, 0.3881], ["As", 0.1316, 0.8621, 0.3923], ["As", 0.3829, 0.6354, 0.3959], ["As", 0.6177, 0.3808, 0.3908], ["As", 0.8949, 0.1334, 0.3894], ["As", 0.6188, 0.8972, 0.3939], ["As", 0.871, 0.6216, 0.3928], ["In", 0.0153, 0.2638, 0.3488], ["In", 0.246, 0.9943, 0.3493], ["In", 0.9994, 0.7462, 0.3497], ["In", 0.2527, 0.5085, 0.3529], ["In", 0.5005, 0.2514, 0.3472], ["In", 0.7571, 0.0055, 0.3501], ["In", 0.5033, 0.7573, 0.3506], ["In", 0.7487, 0.4998, 0.3483], ["As", 0.125, 0.125, 0.3064], ["As", 0.375, 0.375, 0.3064], ["As", 0.125, 0.625, 0.3064], ["As", 0.375, 0.875, 0.3064], ["As", 0.625, 0.125, 0.3064], ["As", 0.875, 0.375, 0.3064], ["As", 0.625, 0.625, 0.3064], ["As", 0.875, 0.875, 0.3064], ["In", 0.0, 0.0, 0.2627], ["In", 0.25, 0.25, 0.2627], ["In", 0.0, 0.5, 0.2627], ["In", 0.25, 0.75, 0.2627], ["In", 0.5, 0.0, 0.2627], ["In", 0.75, 0.25, 0.2627], ["In", 0.5, 0.5, 0.2627], ["In", 0.75, 0.75, 0.2627], ["As", 0.125, 0.375, 0.2189], ["As", 0.375, 0.125, 0.2189], ["As", 0.125, 0.875, 0.2189], ["As", 0.375, 0.625, 0.2189], ["As", 0.625, 0.375, 0.2189], ["As", 0.875, 0.125, 0.2189], ["As", 0.625, 0.875, 0.2189], ["As", 0.875, 0.625, 0.2189], ["In", 0.0, 0.25, 0.1751], ["In", 0.25, 0.0, 0.1751], ["In", 0.0, 0.75, 0.1751], ["In", 0.25, 0.5, 0.1751], ["In", 0.5, 0.25, 0.1751], ["In", 0.75, 0.0, 0.1751], ["In", 0.5, 0.75, 0.1751], ["In", 0.75, 0.5, 0.1751], ["As", 0.125, 0.125, 0.1313], ["As", 0.375, 0.375, 0.1313], ["As", 0.125, 0.625, 0.1313], ["As", 0.375, 0.875, 0.1313], ["As", 0.625, 0.125, 0.1313], ["As", 0.875, 0.375, 0.1313], ["As", 0.625, 0.625, 0.1313], ["As", 0.875, 0.875, 0.1313], ["In", 0.0007, 0.006, 0.0827], ["In", 0.2463, 0.2523, 0.0876], ["In", 0.9977, 0.4997, 0.0873], ["In", 0.2414, 0.7586, 0.0884], ["In", 0.4949, 0.0076, 0.0883], ["In", 0.7466, 0.2565, 0.0846], ["In", 0.5058, 0.4948, 0.0858], ["In", 0.7519, 0.7475, 0.0907], ["As", 0.1124, 0.3664, 0.0454], ["As", 0.3788, 0.1373, 0.0445], ["As", 0.1252, 0.8721, 0.0387], ["As", 0.3722, 0.6327, 0.0473], ["As", 0.6355, 0.3874, 0.0373], ["As", 0.8793, 0.1441, 0.0368], ["As", 0.6299, 0.877, 0.0509], ["As", 0.8641, 0.6224, 0.0461], ["In", 0.0043, 0.2612, 0.9833], ["In", 0.2803, 0.9873, 0.0031], ["In", 0.9735, 0.7428, 0.9977], ["In", 0.237, 0.5088, 0.0104], ["In", 0.5015, 0.265, 0.9967], ["In", 0.7412, 0.0046, 0.0054], ["In", 0.5035, 0.7579, 0.0085], ["In", 0.7836, 0.5053, 0.9874], ["Ge", 0.882, 0.6222, 0.9041], ["O", 0.1337, 0.9935, 0.89], ["Ge", 0.1771, 0.8585, 0.6135], ["Ge", 0.4872, 0.55, 0.5678], ["O", 0.8727, 0.6021, 0.7518], ["O", 0.5949, 0.7155, 0.75], ["Ge", 0.7544, 0.7884, 0.8635], ["O", 0.2034, 0.8971, 0.791], ["O", 0.5967, 0.4092, 0.4873], ["Ge", 0.0413, 0.5221, 0.9541], ["O", 0.0138, 0.561, 0.9065], ["Ge", 0.1117, 0.4024, 0.5614], ["O", 0.4766, 0.8985, 0.7232], ["O", 0.0211, 0.7778, 0.4784], ["O", 0.4351, 0.0431, 0.6222], ["O", 0.9951, 0.2956, 0.6658], ["Ge", 0.1658, 0.0944, 0.9276], ["O", 0.1895, 0.636, 0.4728], ["O", 0.9048, 0.8792, 0.5417], ["O", 0.8125, 0.5701, 0.677], ["O", 0.0614, 0.1027, 0.5178], ["Ge", 0.0729, 0.6552, 0.4998], ["O", 0.8831, 0.9211, 0.6186], ["Ge", 0.4418, 0.2236, 0.7667], ["O", 0.0109, 0.3379, 0.8503], ["Ge", 0.5347, 0.1703, 0.9043], ["O", 0.0846, 0.7998, 0.8504], ["Ge", 0.6816, 0.3602, 0.5849], ["O", 0.0523, 0.0622, 0.9609], ["O", 0.4432, 0.6769, 0.689], ["Ge", 0.7283, 0.0083, 0.9068], ["O", 0.0954, 0.6243, 0.9841], ["Ge", 0.7453, 0.8838, 0.6198], ["O", 0.2127, 0.931, 0.6551], ["Ge", 0.9501, 0.4859, 0.7596], ["Ge", 0.8251, 0.2419, 0.7564], ["O", 0.6747, 0.1363, 0.8967], ["O", 0.3819, 0.5353, 0.5347], ["Ge", 0.7011, 0.5042, 0.6571], ["O", 0.4772, 0.2089, 0.8603], ["O", 0.4187, 0.6078, 0.6079], ["Ge", 0.4957, 0.6772, 0.6426], ["Ge", 0.3877, 0.9497, 0.5098], ["O", 0.6436, 0.9337, 0.7792], ["O", 0.5747, 0.6638, 0.9677], ["O", 0.3412, 0.8375, 0.4865], ["O", 0.4363, 0.9022, 0.9819], ["Ge", 0.9558, 0.9602, 0.9508], ["O", 0.4591, 0.2868, 0.7205], ["O", 0.3505, 0.3753, 0.9867], ["O", 0.8203, 0.1459, 0.6582], ["Ge", 0.5953, 0.2899, 0.7059], ["O", 0.0442, 0.4665, 0.7211], ["O", 0.4067, 0.3143, 0.5297], ["O", 0.2882, 0.0427, 0.5251], ["Ge", 0.5664, 0.6804, 0.9189], ["O", 0.1507, 0.2485, 0.7232], ["O", 0.6096, 0.2088, 0.5253], ["O", 0.0462, 0.0628, 0.6773], ["O", 0.7951, 0.5316, 0.8798], ["O", 0.5021, 0.0109, 0.4902], ["Ge", 0.6933, 0.1365, 0.6374], ["Ge", 0.7146, 0.1286, 0.5054], ["O", 0.172, 0.4544, 0.953], ["O", 0.2322, 0.7858, 0.9133], ["O", 0.6846, 0.1301, 0.4558], ["O", 0.7571, 0.4245, 0.6206], ["O", 0.4133, 0.4404, 0.8425], ["O", 0.7426, 0.9314, 0.8649], ["O", 0.3892, 0.2685, 0.6361], ["Ge", 0.9473, 0.1672, 0.6805], ["Ge", 0.6774, 0.4665, 0.8981], ["O", 0.077, 0.6955, 0.5483], ["Ge", 0.0955, 0.3563, 0.6957], ["O", 0.3562, 0.7343, 0.7605], ["O", 0.3157, 0.1033, 0.6888], ["O", 0.8483, 0.1833, 0.5051], ["Ge", 0.5156, 0.286, 0.4994], ["O", 0.7497, 0.7836, 0.655], ["O", 0.1769, 0.2262, 0.9642], ["O", 0.6984, 0.2326, 0.7328], ["Ge", 0.1, 0.4275, 0.8281], ["O", 0.5087, 0.8176, 0.6299], ["O", 0.6702, 0.2215, 0.5987], ["O", 0.2002, 0.3899, 0.6632], ["O", 0.0625, 0.5028, 0.5927], ["O", 0.9487, 0.436, 0.9784], ["O", 0.1495, 0.1982, 0.8923], ["O", 0.603, 0.8132, 0.5028], ["Ge", 0.9595, 0.1843, 0.5378], ["O", 0.958, 0.7406, 0.6932], ["O", 0.6614, 0.9395, 0.9467], ["Ge", 0.739, 0.4354, 0.5023], ["Ge", 0.5099, 0.9671, 0.7668], ["Ge", 0.2599, 0.3363, 0.9505], ["O", 0.2286, 0.2477, 0.4881], ["O", 0.1378, 0.7242, 0.6228], ["Ge", 0.3367, 0.7224, 0.888], ["Ge", 0.0484, 0.6454, 0.5938], ["O", 0.4241, 0.9233, 0.8037], ["O", 0.8541, 0.38, 0.761], ["Ge", 0.4272, 0.9095, 0.6049], ["O", 0.1795, 0.4466, 0.5198], ["Ge", 0.0701, 0.8612, 0.8054], ["O", 0.181, 0.3659, 0.7922], ["Ge", 0.3231, 0.8219, 0.7992], ["Ge", 0.4226, 0.1437, 0.6576], ["O", 0.3589, 0.4291, 0.4633], ["Ge", 0.9606, 0.1021, 0.8134], ["O", 0.8866, 0.8976, 0.9887], ["Ge", 0.9012, 0.8435, 0.4935], ["O", 0.5736, 0.1764, 0.6691], ["Ge", 0.8643, 0.6948, 0.6591], ["O", 0.5142, 0.1044, 0.757], ["Ge", 0.1867, 0.0686, 0.6655], ["O", 0.6631, 0.0012, 0.6275], ["O", 0.9842, 0.5456, 0.4938], ["O", 0.0182, 0.8399, 0.932], ["O", 0.8082, 0.8181, 0.7476], ["O", 0.6874, 0.8326, 0.5776], ["O", 0.185, 0.1649, 0.6281], ["O", 0.618, 0.605, 0.6374], ["Ge", 0.2479, 0.2945, 0.6296], ["O", 0.4804, 0.0397, 0.915], ["O", 0.8861, 0.9517, 0.4621], ["O", 0.5846, 0.0938, 0.9895], ["O", 0.2805, 0.0374, 0.9478], ["Ge", 0.6209, 0.9024, 0.5403], ["Ge", 0.6567, 0.6757, 0.5069], ["O", 0.0334, 0.7644, 0.7707], ["Ge", 0.1776, 0.2361, 0.7728], ["Ge", 0.0115, 0.235, 0.8856], ["Ge", 0.3145, 0.4685, 0.8772], ["O", 0.31, 0.1836, 0.7777], ["O", 0.1905, 0.502, 0.8554], ["O", 0.5637, 0.5554, 0.8947], ["Ge", 0.9217, 0.7334, 0.7423], ["Ge", 0.526, 0.9937, 0.9594], ["O", 0.7634, 0.3587, 0.5437], ["O", 0.4737, 0.233, 0.4556], ["O", 0.9491, 0.2697, 0.9275], ["O", 0.3203, 0.7349, 0.8385], ["Ge", 0.1912, 0.1132, 0.4964], ["O", 0.464, 0.7712, 0.903], ["O", 0.8369, 0.164, 0.7975], ["O", 0.6155, 0.6355, 0.4591], ["O", 0.9203, 0.1026, 0.5767], ["O", 0.8205, 0.393, 0.4627], ["O", 0.0932, 0.9399, 0.5849], ["O", 0.3037, 0.8561, 0.5893], ["O", 0.5061, 0.2674, 0.9381], ["O", 0.3118, 0.3485, 0.9043], ["O", 0.8636, 0.6411, 0.9542], ["O", 0.5234, 0.3122, 0.7932], ["O", 0.6232, 0.4158, 0.6859], ["Ge", 0.119, 0.8547, 0.895], ["O", 0.7107, 0.7393, 0.8193], ["O", 0.0837, 0.1496, 0.7934], ["O", 0.226, 0.342, 0.5835], ["Ge", 0.5131, 0.3382, 0.8429], ["O", 0.5558, 0.4252, 0.5778], ["O", 0.8564, 0.0336, 0.9265], ["Ge", 0.3203, 0.4216, 0.513], ["O", 0.4789, 0.9267, 0.5559], ["O", 0.6886, 0.7409, 0.9041], ["O", 0.6404, 0.3692, 0.863], ["O", 0.7914, 0.7519, 0.4845], ["Ge", 0.6899, 0.7993, 0.7746], ["O", 0.9675, 0.9614, 0.8035], ["O", 0.7128, 0.0086, 0.5316], ["O", 0.7521, 0.5686, 0.5171], ["O", 0.1712, 0.052, 0.452], ["O", 0.3389, 0.5865, 0.9037], ["Ge", 0.4682, 0.7551, 0.7302], ["O", 0.5693, 0.6488, 0.5468], ["O", 0.9207, 0.1714, 0.7289], ["O", 0.0167, 0.5164, 0.8021], ["O", 0.9182, 0.6742, 0.6128], ["O", 0.9477, 0.1247, 0.8619], ["O", 0.002, 0.3159, 0.5497], ["Ge", 0.9544, 0.9625, 0.578], ["O", 0.7024, 0.4258, 0.9444], ["O", 0.8854, 0.7377, 0.8738]]}, "structure_after_r2scan": {"lattice_angstrom": [[12.219, 0.0, 0.0], [0.0, 12.219, 0.0], [0.0, 0.0, 34.888]], "sites_fractional": [["In", 0.0215, 0.0005, 0.4337], ["In", 0.2936, 0.2702, 0.4362], ["In", 0.9672, 0.4727, 0.4429], ["In", 0.2623, 0.7575, 0.4456], ["In", 0.53, 0.0551, 0.4401], ["In", 0.7615, 0.2541, 0.4268], ["In", 0.5058, 0.5053, 0.4406], ["In", 0.7249, 0.7372, 0.4299], ["As", 0.1261, 0.3785, 0.3997], ["As", 0.3743, 0.1194, 0.3909], ["As", 0.1314, 0.858, 0.3944], ["As", 0.3816, 0.6343, 0.3976], ["As", 0.6168, 0.3754, 0.3922], ["As", 0.896, 0.1288, 0.3908], ["As", 0.6204, 0.8927, 0.3956], ["As", 0.8711, 0.6162, 0.3954], ["In", 0.0136, 0.2621, 0.3491], ["In", 0.2438, 0.9924, 0.35], ["In", 0.9973, 0.7439, 0.3506], ["In", 0.2505, 0.5067, 0.3535], ["In", 0.4964, 0.2464, 0.3482], ["In", 0.7558, 0.0037, 0.3505], ["In", 0.5018, 0.7556, 0.3509], ["In", 0.7472, 0.4977, 0.3491], ["As", 0.125, 0.125, 0.3064], ["As", 0.375, 0.375, 0.3064], ["As", 0.125, 0.625, 0.3064], ["As", 0.375, 0.875, 0.3064], ["As", 0.625, 0.125, 0.3064], ["As", 0.875, 0.375, 0.3064], ["As", 0.625, 0.625, 0.3064], ["As", 0.875, 0.875, 0.3064], ["In", 0.0, 0.0, 0.2627], ["In", 0.25, 0.25, 0.2627], ["In", 0.0, 0.5, 0.2627], ["In", 0.25, 0.75, 0.2627], ["In", 0.5, 0.0, 0.2627], ["In", 0.75, 0.25, 0.2627], ["In", 0.5, 0.5, 0.2627], ["In", 0.75, 0.75, 0.2627], ["As", 0.125, 0.375, 0.2189], ["As", 0.375, 0.125, 0.2189], ["As", 0.125, 0.875, 0.2189], ["As", 0.375, 0.625, 0.2189], ["As", 0.625, 0.375, 0.2189], ["As", 0.875, 0.125, 0.2189], ["As", 0.625, 0.875, 0.2189], ["As", 0.875, 0.625, 0.2189], ["In", 0.0, 0.25, 0.1751], ["In", 0.25, 0.0, 0.1751], ["In", 0.0, 0.75, 0.1751], ["In", 0.25, 0.5, 0.1751], ["In", 0.5, 0.25, 0.1751], ["In", 0.75, 0.0, 0.1751], ["In", 0.5, 0.75, 0.1751], ["In", 0.75, 0.5, 0.1751], ["As", 0.125, 0.125, 0.1313], ["As", 0.375, 0.375, 0.1313], ["As", 0.125, 0.625, 0.1313], ["As", 0.375, 0.875, 0.1313], ["As", 0.625, 0.125, 0.1313], ["As", 0.875, 0.375, 0.1313], ["As", 0.625, 0.625, 0.1313], ["As", 0.875, 0.875, 0.1313], ["In", 0.0014, 0.0006, 0.0841], ["In", 0.2501, 0.2495, 0.0871], ["In", 0.9992, 0.4984, 0.0881], ["In", 0.2433, 0.7554, 0.0881], ["In", 0.4965, 0.0051, 0.0874], ["In", 0.7473, 0.2545, 0.0849], ["In", 0.5052, 0.4939, 0.0858], ["In", 0.7532, 0.7466, 0.0902], ["As", 0.1105, 0.3614, 0.0468], ["As", 0.3804, 0.1335, 0.0425], ["As", 0.119, 0.8648, 0.0398], ["As", 0.3693, 0.6256, 0.0462], ["As", 0.6306, 0.3802, 0.0373], ["As", 0.8794, 0.1359, 0.0388], ["As", 0.6303, 0.8736, 0.0495], ["As", 0.8573, 0.6098, 0.0475], ["In", 0.9979, 0.2513, 0.987], ["In", 0.2694, 0.9848, 0.0052], ["In", 0.9711, 0.7279, 0.0012], ["In", 0.2338, 0.4998, 0.0096], ["In", 0.5014, 0.2601, 0.993], ["In", 0.7418, 0.0031, 0.0044], ["In", 0.5013, 0.7526, 0.0088], ["In", 0.7727, 0.4926, 0.9884], ["Ge", 0.8669, 0.595, 0.9045], ["O", 0.1266, 0.9559, 0.8844], ["Ge", 0.1796, 0.8404, 0.6175], ["Ge", 0.497, 0.534, 0.5676], ["O", 0.8665, 0.5681, 0.7533], ["O", 0.5774, 0.6878, 0.7477], ["Ge", 0.7419, 0.7575, 0.8621], ["O", 0.1934, 0.861, 0.7943], ["O", 0.6002, 0.4028, 0.4899], ["Ge", 0.0305, 0.5046, 0.9553], ["O", 0.9993, 0.536, 0.9074], ["Ge", 0.1226, 0.3896, 0.5652], ["O", 0.4548, 0.8785, 0.7295], ["O", 0.0072, 0.7563, 0.48], ["O", 0.4366, 0.0248, 0.6343], ["O", 0.9885, 0.2759, 0.6728], ["Ge", 0.1486, 0.0523, 0.9229], ["O", 0.1949, 0.634, 0.4767], ["O", 0.9121, 0.863, 0.5456], ["O", 0.8061, 0.5462, 0.6771], ["O", 0.0689, 0.0927, 0.5226], ["Ge", 0.0738, 0.6418, 0.5017], ["O", 0.8814, 0.9055, 0.621], ["Ge", 0.4312, 0.1885, 0.77], ["O", 0.9919, 0.3033, 0.8522], ["Ge", 0.5211, 0.1588, 0.9029], ["O", 0.0717, 0.7566, 0.8502], ["Ge", 0.6725, 0.3395, 0.5866], ["O", 0.0289, 0.0388, 0.953], ["O", 0.416, 0.6697, 0.6875], ["Ge", 0.7009, 0.9763, 0.9046], ["O", 0.0881, 0.6094, 0.9837], ["Ge", 0.7437, 0.8657, 0.6184], ["O", 0.2108, 0.9088, 0.6604], ["Ge", 0.9496, 0.4562, 0.7615], ["Ge", 0.8248, 0.2042, 0.7595], ["O", 0.6507, 0.1023, 0.8907], ["O", 0.4038, 0.5315, 0.5299], ["Ge", 0.6885, 0.4774, 0.6634], ["O", 0.4602, 0.194, 0.8589], ["O", 0.4227, 0.5995, 0.6049], ["Ge", 0.4868, 0.6622, 0.6439], ["Ge", 0.3868, 0.9464, 0.5151], ["O", 0.6328, 0.8973, 0.7815], ["O", 0.5724, 0.6489, 0.9702], ["O", 0.3263, 0.8396, 0.4928], ["O", 0.4245, 0.8972, 0.9859], ["Ge", 0.9334, 0.9345, 0.9492], ["O", 0.4616, 0.2226, 0.7194], ["O", 0.3425, 0.3595, 0.9872], ["O", 0.8187, 0.1424, 0.6587], ["Ge", 0.6023, 0.259, 0.7093], ["O", 0.052, 0.4477, 0.7256], ["O", 0.4103, 0.3094, 0.5309], ["O", 0.2989, 0.0524, 0.5275], ["Ge", 0.5541, 0.6571, 0.9213], ["O", 0.1298, 0.221, 0.7303], ["O", 0.6175, 0.2065, 0.5275], ["O", 0.0437, 0.0422, 0.6781], ["O", 0.7786, 0.5061, 0.8803], ["O", 0.5133, 0.9892, 0.4961], ["Ge", 0.6965, 0.1185, 0.6364], ["Ge", 0.7208, 0.1211, 0.5083], ["O", 0.1588, 0.4326, 0.9542], ["O", 0.2103, 0.7516, 0.9153], ["O", 0.6897, 0.1221, 0.459], ["O", 0.7328, 0.3845, 0.6293], ["O", 0.3957, 0.4228, 0.8453], ["O", 0.7413, 0.9015, 0.8644], ["O", 0.3907, 0.2505, 0.6426], ["Ge", 0.9434, 0.1433, 0.6831], ["Ge", 0.6621, 0.4407, 0.8996], ["O", 0.0786, 0.6819, 0.5504], ["Ge", 0.0938, 0.3321, 0.7009], ["O", 0.3441, 0.7007, 0.7633], ["O", 0.3035, 0.0892, 0.6945], ["O", 0.8518, 0.1793, 0.5121], ["Ge", 0.5205, 0.2791, 0.501], ["O", 0.7443, 0.7588, 0.6516], ["O", 0.1641, 0.2045, 0.97], ["O", 0.6884, 0.204, 0.743], ["Ge", 0.0861, 0.3937, 0.833], ["O", 0.5135, 0.8016, 0.6329], ["O", 0.6738, 0.1964, 0.596], ["O", 0.2026, 0.3597, 0.67], ["O", 0.0722, 0.488, 0.597], ["O", 0.9388, 0.4221, 0.9814], ["O", 0.1344, 0.1699, 0.8944], ["O", 0.5762, 0.7861, 0.5109], ["Ge", 0.9665, 0.1728, 0.5426], ["O", 0.9479, 0.7128, 0.6934], ["O", 0.6165, 0.9043, 0.9375], ["Ge", 0.7427, 0.4291, 0.504], ["Ge", 0.4974, 0.9341, 0.7741], ["Ge", 0.2442, 0.3123, 0.9544], ["O", 0.2241, 0.2481, 0.4899], ["O", 0.1369, 0.7069, 0.6256], ["Ge", 0.3195, 0.6889, 0.892], ["Ge", 0.0506, 0.629, 0.5953], ["O", 0.4158, 0.8803, 0.8106], ["O", 0.8684, 0.3392, 0.7588], ["Ge", 0.4316, 0.8998, 0.6105], ["O", 0.1934, 0.4458, 0.5265], ["Ge", 0.0585, 0.8258, 0.8067], ["O", 0.1752, 0.3281, 0.8006], ["Ge", 0.3114, 0.7835, 0.8032], ["Ge", 0.4221, 0.1318, 0.6683], ["O", 0.3603, 0.4198, 0.463], ["Ge", 0.9539, 0.0669, 0.8198], ["O", 0.8831, 0.8793, 0.9916], ["Ge", 0.8995, 0.8374, 0.4967], ["O", 0.5855, 0.1624, 0.6696], ["Ge", 0.8564, 0.6698, 0.6578], ["O", 0.5113, 0.0738, 0.7748], ["Ge", 0.1846, 0.0476, 0.6676], ["O", 0.6651, 0.9815, 0.6319], ["O", 0.9974, 0.5232, 0.497], ["O", 0.9951, 0.8164, 0.929], ["O", 0.7942, 0.7813, 0.7472], ["O", 0.6826, 0.8263, 0.5758], ["O", 0.186, 0.144, 0.6302], ["O", 0.6009, 0.5793, 0.6487], ["Ge", 0.2504, 0.2724, 0.6336], ["O", 0.4448, 0.0494, 0.9214], ["O", 0.8951, 0.9533, 0.4688], ["O", 0.5892, 0.0793, 0.9852], ["O", 0.2545, 0.998, 0.9478], ["Ge", 0.6119, 0.898, 0.5384], ["Ge", 0.6613, 0.6655, 0.5085], ["O", 0.0205, 0.7358, 0.7702], ["Ge", 0.1661, 0.2022, 0.7785], ["Ge", 0.9948, 0.2076, 0.8899], ["Ge", 0.2994, 0.4378, 0.8817], ["O", 0.2987, 0.1482, 0.7784], ["O", 0.1715, 0.4677, 0.8622], ["O", 0.547, 0.5287, 0.8996], ["Ge", 0.9101, 0.7005, 0.7418], ["Ge", 0.5106, 0.9823, 0.9591], ["O", 0.7631, 0.3699, 0.5493], ["O", 0.4746, 0.2162, 0.4598], ["O", 0.9367, 0.2523, 0.9312], ["O", 0.3076, 0.6948, 0.842], ["Ge", 0.1943, 0.1116, 0.4987], ["O", 0.4438, 0.7423, 0.9079], ["O", 0.8364, 0.1351, 0.8023], ["O", 0.6112, 0.632, 0.4607], ["O", 0.9279, 0.0893, 0.5813], ["O", 0.8243, 0.3754, 0.4661], ["O", 0.0967, 0.9265, 0.5904], ["O", 0.3085, 0.8431, 0.5952], ["O", 0.5192, 0.2665, 0.9345], ["O", 0.2993, 0.3165, 0.908], ["O", 0.8511, 0.6207, 0.9542], ["O", 0.4951, 0.3003, 0.7909], ["O", 0.6241, 0.3953, 0.6991], ["Ge", 0.1011, 0.8195, 0.8938], ["O", 0.6964, 0.7036, 0.8185], ["O", 0.079, 0.1099, 0.7999], ["O", 0.2335, 0.3275, 0.5886], ["Ge", 0.4968, 0.3231, 0.8415], ["O", 0.545, 0.4045, 0.5841], ["O", 0.8124, 0.0043, 0.9358], ["Ge", 0.3284, 0.4175, 0.5127], ["O", 0.4765, 0.9281, 0.5616], ["O", 0.673, 0.7142, 0.9024], ["O", 0.6249, 0.3518, 0.8612], ["O", 0.773, 0.7683, 0.4887], ["Ge", 0.6755, 0.7633, 0.7738], ["O", 0.9568, 0.9269, 0.8088], ["O", 0.7147, 0.9974, 0.5326], ["O", 0.7722, 0.5668, 0.5062], ["O", 0.1736, 0.0479, 0.455], ["O", 0.3215, 0.5546, 0.9092], ["Ge", 0.4485, 0.733, 0.731], ["O", 0.6116, 0.6043, 0.5521], ["O", 0.9045, 0.1216, 0.7303], ["O", 0.0078, 0.4836, 0.8057], ["O", 0.9177, 0.6509, 0.6129], ["O", 0.935, 0.0893, 0.8686], ["O", 0.012, 0.3032, 0.5549], ["Ge", 0.9583, 0.9484, 0.5816], ["O", 0.6968, 0.4045, 0.9457], ["O", 0.8719, 0.7073, 0.8727]]}, "definitions": "The barrier for holes is the channel's valence edge less the insulator's, and that for electrons is the insulator's conduction edge less the channel's. By our own rule, the glass's valence edge passes over one filled level for every 20 anions, which in oxides usually puts it 0.2 to 0.7 eV under the highest, and with nitrogen can put it further. Its conduction edge passes over up to as many empty levels that are spread over fewer than ten atoms.", "run_times": ["r²SCAN and HSE06 on the channel's crystal in our DFT code (8 atoms): 52 s on 16 vCPUs (AMD EPYC).", "melt, quench and vibrations of the glass with PET-MAD, 6 runs (114 atoms): 2,234 to 2,953 s each on 4 vCPUs (AMD EPYC).", "r²SCAN relaxation of the glass in our DFT code, 6 runs (114 atoms): 148 to 634 s each on 16 vCPUs (AMD EPYC, Intel Xeon).", "levels of the glass in our DFT code, once with HSE06 and twice with dielectric-dependent PBE0, 6 runs (114 atoms): 408 to 4,064 s each on 16 vCPUs (AMD EPYC, Intel Xeon).", "melt and quench of the insulator on the channel with PET-MAD, 10 runs (271 atoms): 873 to 1,873 s each on 16 vCPUs (AMD EPYC, Intel Xeon).", "r²SCAN relaxation of the stack in our DFT code, 10 runs (271 atoms): 337 to 952 s each on 16 vCPUs (AMD EPYC, Intel Xeon)."]}